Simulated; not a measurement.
{"formula": "Cu2CdSiSe2S2", "space_group": "C2", "property": "piezoelectric response", "method": {"name": "r²SCAN, from the Berry phases and stresses of strained cells, the Born charges and the vibrations at Γ, at 0 K", "program": "dft", "known_error": "In our tests of r²SCAN on three crystals like wurtzite, d₃₃ was 2 to 20% from the measured one, and a soft crystal's coefficients, or those whose electrons' and atoms' parts largely cancel, can be much further off."}, "notes": ["The coefficients are the independent ones of one domain, in Voigt's notation, with x along a and y in the plane of a and b. e is for a held strain, and d for a free crystal.", "The remaining notes are on the crystal's structure and ground state.", "r²SCAN puts Cu's and Ag's filled d levels too high, so such a compound's gap is typically 0.6 to 1.1 eV too narrow, and can close."], "caution": "Some of these results are doubtful; see the notes after them.", "structure": {"cell": {"a": 11.878, "b": 5.59, "c": 5.598, "beta": 117.18}, "sites": [["Cu", "4c", 0.2504, 0, 0.2791], ["Cd", "2a", 0, 0.4972, 0], ["Si", "2b", 0, 0.018, 0.5], ["Se", "4c", 0.1342, 0.7866, 0.8546], ["S", "4c", 0.1269, 0.2277, 0.4059]], "relaxed_in": "r²SCAN", "starting_structure": "a calculated one from the Open Quantum Materials Database"}, "values": {"largest_longitudinal_e_C_per_m2": 0.25, "largest_longitudinal_d_pC_per_N": 3.1, "largest_shear_d_pC_per_N": 6.7, "size_of_hydrostatic_d_pC_per_N": 0.3, "largest_longitudinal_g_mV_m_per_N": 33.7, "largest_thickness_coupling_k2_percent": 0.5, "largest_shear_thickness_coupling_k2_percent": 1.6, "largest_clamped_film_e31f_C_per_m2": 0.26, "largest_harvesting_figure_GPa": 0.7, "e_C_per_m2": {"e14": -0.03, "e16": 0.16, "e21": 0.22, "e22": 0.04, "e23": -0.18, "e25": -0.12, "e34": -0.17, "e36": -0.17}, "d_pC_per_N": {"d14": -0.7, "d16": 4.1, "d21": 2.6, "d22": 0.7, "d23": -2.9, "d25": -2.8, "d34": -4.3, "d36": -4.4}, "elastic_constants_GPa": {"C11": 108, "C12": 62.4, "C13": 47.3, "C22": 101, "C23": 64.7, "C33": 111, "C44": 39.6, "C55": 24.7, "C66": 39.8, "C15": -12.6, "C25": -1.2, "C35": 6.8, "C46": -0.6}}, "ground_state": {"method": "r²SCAN", "program": "dft", "energy_above_hull_meV_per_atom": 12, "magnetic_order": "none"}, "notes_on_the_results": {"notes": ["The longitudinal e is largest in size along (x, y, z) = (−0.77, 0.60, 0.22), at +0.25 C/m². Of that, −0.70 comes from the electrons with the atoms held, and +0.95 from the atoms' shifts.", "A plate's most nearly longitudinal thickness vibration has a coupling k² of up to 0.5%, with the plate's normal along (x, y, z) = (−0.78, 0.59, 0.20). Along it, the static permittivity with the cell held is 10.2, and the stiffness against stretching is 127 GPa. A shear thickness vibration's k² is up to 1.6%, with the normal along (x, y, z) = (−0.34, 0.70, 0.62). Its motion is along (x, y, z) = (0.89, 0.04, 0.46), with an e of 0.25 C/m² in size and a stiffness at zero field of 38.7 GPa. The static permittivity along that normal is 10.6.", "In a film that its substrate holds in the plane, the transverse coefficient e₃₁,f, which is the charge on its faces for a stretch in the plane, is up to 0.26 C/m² in size, with the film's normal along (x, y, z) = (−0.46, 0.05, 0.89). With that normal, e₃₁,f is +0.26 C/m² for a stretch along (x, y, z) = (−0.61, 0.71, −0.36), against −0.26 for one across that. Of the +0.26, −0.60 comes from the electrons with the atoms held, and +0.86 from the atoms' shifts. The harvesting figure e₃₁,f²/ε is up to 0.7 GPa, with the normal along (x, y, z) = (−0.47, 0.05, 0.88), where the film's relative permittivity is 10.6.", "In size, the largest longitudinal d is 3.1 pC/N, along (x, y, z) = (−0.77, 0.60, 0.21). The largest voltage coefficient g of a plate with electrodes on its faces, which is d over the free crystal's permittivity, both along its normal, is 33.7 mV m/N, along (x, y, z) = (−0.78, 0.59, 0.19). The largest shear coefficient of any cut is 6.7 pC/N in size, with the field along c, which is (x, y, z) = (−0.46, 0.00, 0.89), and the shear in the plane normal to the field. The hydrostatic coefficient, which is the polarisation that an equal pressure on all sides gives, is 0.3 pC/N in size. For a field along the polar axis, in whichever sense gives the larger result, the least of the three principal strain coefficients is −2.9 pC/N.", "The electrons' and the atoms' parts largely cancel, so e and the figures that follow from it are rough."]}, "run_times": {"this_property": ["r²SCAN DFPT Γ-point phonons, permittivity and Born charges with their ground state (8 atoms, 128 k-points, 363-point k-mesh for the density and further k-points of its own for the field's response): 6.0 min on 4 vCPUs (Intel Xeon 6975P-C).", "r²SCAN single point with Berry-phase polarisation, 9 runs (8 atoms, 6×6×6 k-mesh): 48 to 72 s each on 4 vCPUs (AMD EPYC), summing to 9.1 min.", "Together these used 60 vCPU-minutes."]}}